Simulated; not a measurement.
{"formula": "Li2ZrGeTe4", "space_group": "P2/m", "property": "Bader charges", "method": {"name": "r²SCAN+rVV10, with Bader's analysis of the density", "program": "our DFT code", "known_error": "In our tests on over 100 crystals, our DFT code's and VASP's mean charges of an element differed by 0.01 e in the median, and by about 0.3 e at most, in perchlorates, where our DFT code's match a calculation with all the electrons."}, "notes": ["Sites are numbered by element in the order of the structure's list, and are given only where an element's atoms differ by 0.05 e or more.", "A Bader charge is not an oxidation state: in a salt it's usually smaller, and in an alloy it also counts how the atoms share the space.", "Our own script averages the atoms' charges, and gives any maximum of the density on a bond between two like atoms of a non-metal or metalloid to those atoms.", "Electrons between the atoms, as in an electride, count as an atom's unless the density has a maximum there.", "The values leave out spin–orbit coupling."], "caution": "The crystal's structure or ground state is in some doubt; see the notes after the results.", "values": {"mean_charges_e": {"Li": 0.9, "Zr": 1.81, "Ge": 0.53, "Te": -1.03}, "charges_of_unlike_sites_e": {"Te1": -1.08, "Te2": -0.99}, "mean_basin_volumes_Å3": {"Li": 4.2, "Zr": 15.4, "Ge": 18.8, "Te": 41.2}}, "structure": {"cell": {"a": 7.216, "b": 4.154, "c": 7.304, "beta": 108.73}, "sites": [["Li", "1a", 0, 0, 0], ["Li", "1f", 0, 0.5, 0.5], ["Zr", "1e", 0.5, 0.5, 0], ["Ge", "1g", 0.5, 0, 0.5], ["Te", "2m", 0.2587, 0, 0.7532], ["Te", "2n", 0.2569, 0.5, 0.2473]], "relaxed_in": "r²SCAN+rVV10", "starting_structure": "a calculated one from the Alexandria database"}, "ground_state": {"method": "r²SCAN+rVV10", "program": "our DFT code", "energy_above_hull_meV_per_atom": 45, "magnetic_order": "none"}, "notes_on_the_results": {"notes": ["The remaining notes are on the crystal's structure and ground state.", "The ground state's bands, in r²SCAN+rVV10, touch or overlap only slightly, and that functional can close a real gap."]}, "run_times": {"this_property": ["Our DFT code, r²SCAN+rVV10 single point with Bader charges (8 atoms, 420 k-points): 15 s on 16 vCPUs (Intel Xeon)."]}}